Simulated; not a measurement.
{"material": "amorphous Si₃N₄", "defect": "Se in place of Si", "method": "These results are calculated by density functional theory, in the hybrid HSE06 unless a key names another functional. The film is modelled by 6 periodic cells, with no surface, which were chosen from 32 for a low energy, a wide gap and few dangling bonds. First learned NEP potentials quenched them from the melt at about 20 K/ps and a chosen density, with springs against gas molecules, and the learned PET-MAD-S 1.6 annealed those. r²SCAN then aged each by keeping whichever of over 100 local disturbances lowered it, and r²SCAN+rVV10 relaxed it to zero stress. Plain r²SCAN then relaxed its atoms once more. Each site is a random Si atom of a cell. The film only relaxes about the defect, and isn't melted or annealed with it, so an impurity that was there during growth may be bonded otherwise. Our plane-wave PAW DFT code relaxed each charge at fixed volume and spin, first in r²SCAN (500 eV) from distorted starts and from the neighbouring charges' structures, and then in HSE06 (450 eV) from the best of those, and at some sites also from the bond that two holes make in the cell with nothing added, at Γ. Spin–orbit coupling and zero-point motion are left out. Charged cells have Kumagai and Oba's correction, and vertical levels that of Gake et al., both in our own code, with the film's dielectric constants from perturbation theory in r²SCAN, at Γ in one to three of its cells. A carrier that is trapped away from the defect gets a point charge of its own, even in a neutral cell. Where such a neutral has one pair and no spin, the defect's point charge is shifted by the dipole of the ions' moves. With a distant carrier the correction is rough, and can be off by more than the error stated below.", "known_error": "In our tests, mostly on vacancies, H and main-group guests in oxides and nitrides, a site's thermodynamic level in HSE06 moved by 0.05 eV in VASP at the same structures (root mean square), by 0.2 in a cell four times as large, and by 0.2 with 60% more starts, which moved a mean of six sites by 0.1. Most hardly moved, and a few by 1 eV or more. Those starts moved HSE06's vertical levels by 0.4 eV, and formation energies in both HSE06 and r²SCAN by 0.2, apart from two sites in Si₃N₄. Where we compared them, HSE06's gaps of such cells lay from about 1.5 eV under measured ones (SiO₂ and AlN) to about 1 over (Nb₂O₅), so whether a level near an edge is in a real film's gap isn't settled.", "check_against_measurements": "We found no measured level of an identified defect in an amorphous nitride. In HSE06, eleven vertical levels in amorphous oxides were 0.9 eV from measured absorption, photoemission and detrapping energies (root mean square), which misses our bar of 0.6, though an absorption also has the attraction that these leave out. The error in a change was 1.2 eV, against 2.1 for predicting none. HSE06's thermodynamic levels in two silicate glasses failed against redox potentials in melts: under 80% of pairs were in order, and changes were worse than predicting none. A melt compensates each charge and these cells don't, and the errors follow the defect's charge, by about 1 eV for each unit.", "definitions": "A level is the Fermi level at which two relaxed charges are equal in energy, whatever barrier lies between them. A vertical level keeps the atoms of its first charge, and has no attraction between electron and hole. Each method's edges are its own highest filled and lowest empty levels of the same cell with nothing added. They can be tail states, and they and the film's own traps can lie on the miscoordinated atoms that a fast quench leaves. U is the level at which a charge gains an electron less that at which it loses one. It is given only at sites where every carrier is on or beside the defect, and the spin on the Se changes in both steps with no bond between anions made or broken, so its mean needn't be the difference of the mean levels. A carrier counts as spread if under about half of it lies in a sphere of 15 atoms' volume. So small a cell can't hold a shallow, hydrogen-like state. A state with no unpaired electron is spin-restricted. Each method has its own state of each charge, which is the lowest that it found before any correction, except that one with a spread carrier has to be 0.7 eV lower to count, and one with a carrier trapped elsewhere 0.5 eV. Charges that weren't tried can be lower, as the film itself can trap further carriers. A bond is any contact within 0.45 Å of the covalent radii's sum that no third atom bridges at over 80°. But two cations, or two anions, that have two N or O neighbours in common count as bonded only if they share a filled orbital near the gap. Formation energies have the Fermi level at the method's own valence edge, and exchange atoms with trigonal Se and Si. They leave out what the glass itself gained, where undoing the defect shows a gain. If the Se held all the change, its formal valence would be the charge plus 4.", "charges_tried": ["+2", "+1", "0", "−1"], "sites": 6, "levels": [{"charges": "+2/+1", "above_valence_edge_in_hse06_ev": {"mean": 0.66, "standard_deviation": 0.54, "sites": 6}, "below_conduction_edge_in_hse06_ev": {"mean": 3.55, "standard_deviation": 0.54, "sites": 6}, "above_valence_edge_by_site_in_hse06_ev": [0.94, 0.25, 0.63, 1.39, 0.88, -0.14], "above_valence_edge_where_all_carriers_are_on_or_beside_the_defect_in_hse06_ev": {"mean": 0.76, "standard_deviation": 0.58, "sites": 3}, "above_valence_edge_in_r2scan_ev": {"mean": -0.15, "standard_deviation": 0.4, "sites": 6}, "notes_on_hse06": ["At 2 of the 6 sites the spin changes on the atoms beside the Se, and hardly on the Se itself.", "At 2 of the 6 sites a carrier lies mainly on the film's atoms beyond the defect's first neighbours at charge +2 and +1, in a trap that the film has anyway or that the defect made.", "At 1 of the 6 sites a carrier lies mainly on the film's atoms beyond the defect's first neighbours at charge +2, in a trap that the film has anyway or that the defect made.", "At 1 of the 6 sites it lies below the valence edge, so charge +2 is at best metastable."]}, {"charges": "+1/0", "above_valence_edge_in_hse06_ev": {"mean": 0.47, "standard_deviation": 0.27, "sites": 6}, "below_conduction_edge_in_hse06_ev": {"mean": 3.74, "standard_deviation": 0.33, "sites": 6}, "above_valence_edge_by_site_in_hse06_ev": [0.18, 0.53, 0.86, 0.63, 0.43, 0.17], "above_valence_edge_where_all_carriers_are_on_or_beside_the_defect_in_hse06_ev": {"mean": 0.55, "standard_deviation": 0.28, "sites": 4}, "above_valence_edge_in_r2scan_ev": {"mean": -0.04, "standard_deviation": 0.17, "sites": 6}, "notes_on_hse06": ["At 2 of the 6 sites the spin changes on the atoms beside the Se, and hardly on the Se itself.", "At 2 of the 6 sites a carrier lies mainly on the film's atoms beyond the defect's first neighbours at charge +1, in a trap that the film has anyway or that the defect made."]}, {"charges": "0/−1", "above_valence_edge_in_hse06_ev": {"mean": 2.21, "standard_deviation": 0.56, "sites": 6}, "below_conduction_edge_in_hse06_ev": {"mean": 2.0, "standard_deviation": 0.52, "sites": 6}, "above_valence_edge_by_site_in_hse06_ev": [2.62, 2.74, 1.24, 1.88, 2.46, 2.29], "above_valence_edge_in_r2scan_ev": {"mean": 1.5, "standard_deviation": 0.48, "sites": 6}}, {"charges": "+2/0", "above_valence_edge_in_hse06_ev": {"mean": 0.56, "standard_deviation": 0.34, "sites": 6}, "below_conduction_edge_in_hse06_ev": {"mean": 3.65, "standard_deviation": 0.36, "sites": 6}, "above_valence_edge_by_site_in_hse06_ev": [0.56, 0.39, 0.75, 1.01, 0.65, 0.01], "above_valence_edge_where_all_carriers_are_on_or_beside_the_defect_in_hse06_ev": {"mean": 0.72, "standard_deviation": 0.31, "sites": 3}, "above_valence_edge_in_r2scan_ev": {"mean": -0.09, "standard_deviation": 0.26, "sites": 6}, "notes_on_hse06": ["At 3 of the 6 sites a carrier lies mainly on the film's atoms beyond the defect's first neighbours at charge +2, in a trap that the film has anyway or that the defect made."]}], "vertical_levels": [{"from_charge": "+2", "to_charge": "+1", "above_valence_edge_in_hse06_ev": {"mean": 2.53, "standard_deviation": 0.83, "sites": 3}, "below_conduction_edge_in_hse06_ev": {"mean": 1.73, "standard_deviation": 0.92, "sites": 3}, "above_valence_edge_by_site_in_hse06_ev": [null, 2.25, 1.88, 3.46, null, null], "notes_on_hse06": ["At 3 of the 6 sites there is no value, as a carrier lay away from the defect, the orbital nearest the gap wasn't the defect's, the changed state wasn't found on it, or a calculation failed. Any mean leaves such sites out."]}, {"from_charge": "+1", "to_charge": "+2", "above_valence_edge_in_hse06_ev": {"mean": -0.25, "sites": 1}, "below_conduction_edge_in_hse06_ev": {"mean": 4.44, "sites": 1}, "above_valence_edge_by_site_in_hse06_ev": [null, null, -0.25, null, null, null], "notes_on_hse06": ["At 5 of the 6 sites there is no value, as a carrier lay away from the defect, the orbital nearest the gap wasn't the defect's, the changed state wasn't found on it, or a calculation failed. Any mean leaves such sites out.", "At 1 of the 6 sites it lies within the valence band."]}, {"from_charge": "+1", "to_charge": "0", "above_valence_edge_in_hse06_ev": {"mean": 1.59, "standard_deviation": 0.57, "sites": 4}, "below_conduction_edge_in_hse06_ev": {"mean": 2.72, "standard_deviation": 0.71, "sites": 4}, "above_valence_edge_by_site_in_hse06_ev": [0.95, 1.36, 2.27, 1.79, null, null], "notes_on_hse06": ["At 2 of the 6 sites there is no value, as a carrier lay away from the defect, the orbital nearest the gap wasn't the defect's, the changed state wasn't found on it, or a calculation failed. Any mean leaves such sites out."]}, {"from_charge": "0", "to_charge": "+1", "above_valence_edge_in_hse06_ev": {"mean": -0.16, "sites": 1}, "below_conduction_edge_in_hse06_ev": {"mean": 4.64, "sites": 1}, "above_valence_edge_by_site_in_hse06_ev": [null, -0.16, null, null, null, null], "notes_on_hse06": ["At 5 of the 6 sites there is no value, as a carrier lay away from the defect, the orbital nearest the gap wasn't the defect's, the changed state wasn't found on it, or a calculation failed. Any mean leaves such sites out.", "At 1 of the 6 sites it lies within the valence band."]}, {"from_charge": "0", "to_charge": "−1", "above_valence_edge_in_hse06_ev": {"mean": 3.62, "standard_deviation": 0.58, "sites": 3}, "below_conduction_edge_in_hse06_ev": {"mean": 0.46, "standard_deviation": 0.68, "sites": 3}, "above_valence_edge_by_site_in_hse06_ev": [null, null, 2.95, 3.95, null, 3.96], "notes_on_hse06": ["At 3 of the 6 sites there is no value, as a carrier lay away from the defect, the orbital nearest the gap wasn't the defect's, the changed state wasn't found on it, or a calculation failed. Any mean leaves such sites out.", "At 1 of the 6 sites it lies within the conduction band."]}, {"from_charge": "−1", "to_charge": "0", "above_valence_edge_in_hse06_ev": {"mean": 0.77, "standard_deviation": 0.44, "sites": 6}, "below_conduction_edge_in_hse06_ev": {"mean": 3.44, "standard_deviation": 0.36, "sites": 6}, "above_valence_edge_by_site_in_hse06_ev": [1.15, 1.33, 0.16, 0.39, 0.86, 0.75]}], "u_by_charge_in_hse06_ev": {"0": {"mean": 2.44, "sites": 1}}, "states_in_hse06": [{"charge": "+2", "sites_by_where_its_carriers_lie": {"some trapped elsewhere in the film": 3, "on or beside the defect": 3}, "sites_where_it_is_the_lowest_of_the_charges_tried_somewhere_in_the_gap": 5, "sites_by_unpaired_electrons": {"0": 5, "2": 1}, "sites_by_element_with_most_spin": {"N": 1}, "sites_with_a_new_bond_between_anions": {"N–N": 4}, "the_guests_spin_and_bonds_are_of": "the 3 of these sites with no carrier elsewhere", "bonds_of_the_added_Se": {"N": {"mean_number": 3.3, "mean_length_angstrom": 1.8}}, "formation_energy_in_r2scan_ev": {"mean": 5.82, "standard_deviation": 0.91, "sites": 6}}, {"charge": "+1", "sites_by_where_its_carriers_lie": {"on or beside the defect": 4, "some trapped elsewhere in the film": 2}, "sites_where_it_is_the_lowest_of_the_charges_tried_somewhere_in_the_gap": 3, "sites_by_unpaired_electrons": {"1": 6}, "sites_by_element_with_most_spin": {"N": 4, "Se": 2}, "sites_with_a_new_bond_between_anions": {"N–N": 1}, "the_guests_spin_and_bonds_are_of": "the 4 of these sites with no carrier elsewhere", "spin_on_the_added_Se_where_the_state_has_unpaired_electrons": {"mean": 0.21, "standard_deviation": 0.22, "sites": 4}, "bonds_of_the_added_Se": {"N": {"mean_number": 3.5, "mean_length_angstrom": 1.89}}, "formation_energy_in_r2scan_ev": {"mean": 5.67, "standard_deviation": 0.63, "sites": 6}}, {"charge": "0", "sites_by_where_its_carriers_lie": {"on or beside the defect": 6}, "sites_where_it_is_the_lowest_of_the_charges_tried_somewhere_in_the_gap": 6, "sites_by_unpaired_electrons": {"0": 6}, "bonds_of_the_added_Se": {"N": {"mean_number": 3.5, "mean_length_angstrom": 1.89}}, "formation_energy_in_r2scan_ev": {"mean": 5.63, "standard_deviation": 0.64, "sites": 6}}, {"charge": "−1", "sites_by_where_its_carriers_lie": {"on or beside the defect": 6}, "sites_where_it_is_the_lowest_of_the_charges_tried_somewhere_in_the_gap": 6, "sites_by_unpaired_electrons": {"1": 6}, "sites_by_element_with_most_spin": {"Se": 6}, "spin_on_the_added_Se_where_the_state_has_unpaired_electrons": {"mean": 0.48, "standard_deviation": 0.05, "sites": 6}, "bonds_of_the_added_Se": {"N": {"mean_number": 2.5, "mean_length_angstrom": 1.9}}, "formation_energy_in_r2scan_ev": {"mean": 7.13, "standard_deviation": 1.06, "sites": 6}}], "film": {"cells": 6, "atoms_in_a_cell": {"N": 64, "Si": 48}, "atoms_of_all_its_cells_by_number_of_bonds_in_r2scan": {"N": {"2": 9, "3": 355, "4": 20}, "Si": {"4": 277, "5": 11}}, "density_in_r2scan_rvv10_g_per_cm3": 3.07, "static_dielectric_constant_in_r2scan": 8.51, "electronic_dielectric_constant_in_r2scan": 4.21, "gap_in_hse06_ev": 4.21, "gap_in_r2scan_ev": 3.29, "cells_found_to_trap_one_hole_stably_with_nothing_added_in_hse06": "6 of 6", "level_of_that_hole_above_valence_edge_in_hse06_ev": {"mean": 0.37, "standard_deviation": 0.08, "sites": 6}, "cells_found_to_trap_one_electron_stably_with_nothing_added_in_hse06": "6 of 6", "level_of_that_electron_above_valence_edge_in_hse06_ev": {"mean": 3.05, "standard_deviation": 0.23, "sites": 6}}, "run_times": ["a batch of r²SCAN relaxations in our DFT code, 117 runs (112 atoms): 10 to 667 s each on 16 vCPUs (AMD EPYC, Intel Xeon).", "a batch of HSE06 relaxations in our DFT code, 36 runs (112 atoms): 21 to 280 s each on 16 vCPUs (AMD EPYC, Intel Xeon).", "a batch of HSE06 single points in our DFT code, 6 runs (112 atoms): 20 to 167 s each on 16 vCPUs (AMD EPYC).", "a further HSE06 relaxation in our DFT code, 6 runs (112 atoms): 65 to 385 s each on 16 vCPUs (Intel Xeon).", "a further r²SCAN relaxation in our DFT code, 4 runs (112 atoms): 13 to 28 s each on 16 vCPUs (Intel Xeon).", "a further r²SCAN relaxation in our DFT code, 12 runs (112 atoms): 237 to 560 s each on 4 vCPUs (Intel Xeon)."]}